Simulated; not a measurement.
{"formula": "Sc6Si2TeSe3", "space_group": "C2/m", "property": "band gap", "method": {"name": "HSE06, without phonons or spin–orbit coupling, but for the values that name the coupling", "program": "dft", "known_error": "In our tests HSE06 closed several narrow gaps, of up to 0.3 eV, and an optical one of 0.75 eV. A zero can also be false where the real crystal has a lower symmetry."}, "notes": ["The calculation keeps the crystal's symmetry, so it could miss a gap that needs orbitals or charges to order, or atoms to pair."], "values": {"band_gap_eV": 0.0, "band_gap_with_spin_orbit_eV": 0.0}, "structure": {"cell": {"a": 17.109, "b": 3.904, "c": 7.916, "beta": 103.35}, "sites": [["Sc", "4i", 0.1707, 0, 0.5774], ["Sc", "4i", 0.1744, 0, 0.1096], ["Sc", "4i", 0.4901, 0, 0.7265], ["Si", "4i", 0.3318, 0, 0.662], ["Te", "2a", 0, 0, 0], ["Se", "2c", 0, 0, 0.5], ["Se", "4i", 0.3373, 0, 0.1633]], "relaxed_in": "r²SCAN", "starting_structure": "a calculated one from the Alexandria database"}, "ground_state": {"method": "r²SCAN", "program": "dft", "energy_above_hull_meV_per_atom": 33, "band_gap_eV": 0.0, "band_gap_with_spin_orbit_eV": 0.0, "magnetic_order": "none"}, "notes_on_the_results": {"notes": ["When HSE06 is made self-consistent with spin–orbit coupling, there is still no gap."]}, "run_times": {"this_property": ["HSE06 single point with band energies (12 atoms, 80 k-points, bands at 11 k-points): 53 s on 16 vCPUs (AMD EPYC).", "r²SCAN+SOC single point with band energies (12 atoms, 120 k-points, with a search for the band edges over many further k-points): 31 s on 16 vCPUs (AMD EPYC).", "HSE06+SOC single point with band energies (12 atoms, 80 k-points, bands at 5 k-points): 3.8 min on 32 vCPUs (AMD EPYC).", "Together these used 2.4 vCPU-hours."]}}